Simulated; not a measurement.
{"formula": "Hf2As", "space_group": "Pnnm", "property": "Bader charges", "method": {"name": "r²SCAN, with Bader's analysis of the density", "program": "our DFT code", "known_error": "In our tests on over 100 crystals, our DFT code's and VASP's mean charges of an element differed by 0.01 e in the median, and by about 0.3 e at most, in perchlorates, where our DFT code's match a calculation with all the electrons."}, "notes": ["Sites are numbered by element in the order of the structure's list, and are given only where an element's atoms differ by 0.05 e or more.", "A Bader charge is not an oxidation state: in a salt it's usually smaller, and in an alloy it also counts how the atoms share the space.", "Our own script averages the atoms' charges, and gives any maximum of the density on a bond between two like atoms of a non-metal or metalloid to those atoms.", "Electrons between the atoms, as in an electride, count as an atom's unless the density has a maximum there.", "The values leave out spin–orbit coupling."], "values": {"mean_charges_e": {"Hf": 0.91, "As": -1.83}, "charges_of_unlike_sites_e": {"Hf1": 0.63, "Hf2": 0.51, "Hf3": 1.16, "Hf4": 1.0, "Hf5": 0.96, "Hf6": 1.23, "As1": -1.8, "As2": -1.79, "As3": -1.9}, "mean_basin_volumes_Å3": {"Hf": 17.6, "As": 23.5}}, "structure": {"cell": {"a": 12.461, "b": 15.364, "c": 3.675}, "sites": [["Hf", "4g", 0.0257, 0.105, 0], ["Hf", "4g", 0.0848, 0.5746, 0], ["Hf", "4g", 0.3124, 0.7063, 0], ["Hf", "4g", 0.3468, 0.4774, 0], ["Hf", "4g", 0.3862, 0.9185, 0], ["Hf", "4g", 0.4009, 0.2428, 0], ["As", "4g", 0.0589, 0.2876, 0], ["As", "4g", 0.1897, 0.8495, 0], ["As", "4g", 0.2556, 0.0871, 0]], "relaxed_in": "r²SCAN", "starting_structure": "a calculated one from the Materials Project"}, "ground_state": {"method": "r²SCAN", "program": "our DFT code", "energy_above_hull_meV_per_atom": 0, "magnetic_order": "none"}, "run_times": {"this_property": ["Our DFT code, r²SCAN single point with Bader charges (36 atoms, 132 k-points): 98 s on 16 vCPUs (AMD EPYC)."]}}